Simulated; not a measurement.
{"formula": "LiB3O5", "space_group": "Pna2_1", "property": "an insulator's gap by self-consistent GW, with excitons in the screening", "method": {"name": "QSGW with the vertex, starting from the crystal as relaxed in r²SCAN", "program": "VASP 6.6.1; our DFT code", "as_run": ["QSGW with the vertex, by VASP on top of our DFT code's G₀W₀, on the structure that r²SCAN relaxed in our DFT code, without spin–orbit coupling or phonons. Starting from HSE06, the levels and orbitals are iterated in both G and the screening, first plainly and then with the attraction between electrons and holes in the screening."], "by_quantity": ["band gap, least direct gap: QSGW with the vertex"], "in_general": "Quasiparticle self-consistent GW, with a vertex that adds the attraction between electrons and holes to its screening, and so removes most of plain QSGW's excess. A like method missed measured gaps by 0.3 eV on average over 101 crystals (Großmann and colleagues, 2025). Spin–orbit coupling and phonons, which both narrow gaps, are left out. Our DFT code calculates the first step and VASP the further cycles. Our own scripts extrapolate the first step in plane waves and k-points, add the cycles' change, corrected for their coarse mesh, and interpolate onto denser bands.", "caveats": ["The vertex's step is from 4 k-points, with 80 filled bands and 31 empty ones. The numerical error is about ±0.44 eV, its largest part from the vertex's bands and cycles."]}, "notes": ["QSGW with the vertex, by VASP on top of our DFT code's G₀W₀, on the structure that r²SCAN relaxed in our DFT code, without spin–orbit coupling or phonons. Starting from HSE06, the levels and orbitals are iterated in both G and the screening, first plainly and then with the attraction between electrons and holes in the screening.", "The attraction between electrons and holes makes the electrons screen more strongly, and that is what narrows the gap."], "structure": {"cell": {"a": 8.384, "b": 7.346, "c": 5.188}, "sites": [["Li", "4a", 0.0826, 0.0684, 0], ["B", "4a", 0.0093, 0.6647, 0.1367], ["B", "4a", 0.1576, 0.7486, 0.7589], ["B", "4a", 0.1949, 0.4422, 0.9405], ["O", "4a", 0.0589, 0.7986, 0.9628], ["O", "4a", 0.0853, 0.5032, 0.141], ["O", "4a", 0.1164, 0.2941, 0.7932], ["O", "4a", 0.1601, 0.8733, 0.5635], ["O", "4a", 0.2405, 0.5901, 0.7595]], "relaxed_in": "r²SCAN", "starting_structure": "a measured one from the Crystallography Open Database"}, "values": {"band_gap_by_QSGW_with_the_vertex_in_eV": 11.22, "least_direct_gap_by_QSGW_with_the_vertex_in_eV": 11.22}, "notes_on_the_results": {"notes": ["Band gap by QSGW with the vertex: 11.22 eV, direct, at Γ. Other k-points, in another valley or along a flat band, lie so near an edge in energy that whether the gap is direct is too close to tell. Taken at face value, the valence band is 0.01 eV lower at a point near k = (0, 0.33, 0) than at Γ. Here k is in the reciprocal axes of the conventional cell.", "Between the two edge states HSE06 gives a gap of 8.35 eV, one step of GW from it gives 10.46, QSGW gives 11.60 and QSGW with the vertex gives 11.22."], "on_the_method": {"uncertainty_of_the_calculation": {"band gap": "0.44 eV"}}}, "run_times": {"this_calculation": ["Our DFT code, G₀W₀@HSE06 quasiparticle energies with their ground state, 2 runs (36 atoms, 810 bands, 100 eV screening cutoff): 9.3 min (12 k-points) and 15 min (24 k-points) on 16 vCPUs (AMD EPYC).", "Our DFT code, G₀W₀@r²SCAN quasiparticle energies with their ground state, 3 runs (36 atoms, 2 k-points): from 2.3 min (810 bands, 100 eV screening cutoff) to 18 min (1,622 bands, 165 eV screening cutoff) on 4 vCPUs (Intel Xeon), summing to 24 min.", "Our DFT code, G₀W₀@r²SCAN quasiparticle energies with their ground state (36 atoms, 2 k-points, 3,126 bands, 260 eV screening cutoff): 17 min on 16 vCPUs (Intel Xeon).", "Our DFT code, r²SCAN single point with band energies (36 atoms, 45 k-points, bands at 10 k-points): 13 s on 16 vCPUs (Intel Xeon).", "Our DFT code, r²SCAN single point with band energies (36 atoms, 45 k-points, bands at 1 k-point): 10 s on 4 vCPUs (AMD EPYC)."]}}